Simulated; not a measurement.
{"formula": "Ti5W", "space_group": "P-62m", "property": "magnetic ground state among collinear orders", "method": {"name": "r²SCAN", "program": "dft", "known_error": "On metals with no moment on V to Ni or in an f shell in our tests, it told rightly whether a magnet has a net moment or is an antiferromagnet in 4 of 7, gave moments to 7 of 18 that have no magnetic order, and made weak magnets' moments several times too large. Its competing phases and elements may have used any of our builds. Put on one zero, their energies agreed within 0.13 meV per atom in nine of ten, but about one magnetic run in fifty ended in another state."}, "notes": ["The moments are spins alone, and a site's is that within a sphere whose radius is about 0.4 of its atom's shortest bond.", "A label such as Ti1 counts that element's sites, in the structure's order.", "The values with spin–orbit coupling rest on a further run, with no atom moved and the spins started along c. All the others leave it out.", "The polarisation is averaged over about 0.1 eV."], "caution": "Some of these results are doubtful; see the notes after them.", "structure": {"cell": {"a": 5.005, "c": 4.694}, "sites": [["Ti", "2c", "1/3", "2/3", 0], ["Ti", "3g", 0.3194, 0, 0.5], ["W", "1a", 0, 0, 0]], "relaxed_in": "r²SCAN", "starting_structure": "a calculated one from the Open Quantum Materials Database"}, "values": {"magnetic_order": "ferromagnetic", "kind_of_order_is_decided_in_this_method": true, "net_moment_μB_per_formula_unit": 0.94, "magnetisation_T": 0.11, "site_moments_μB": {"Ti1": 0.42}, "spin_polarisation_at_fermi_level_percent": 11, "with_spin_orbit": {"sizes_of_spin_moments_μB": {"Ti": {"from": 0.03, "to": 0.37}}, "net_spin_moment_μB_per_formula_unit": 0.8}, "without_it_on_the_same_k_points": {"sizes_of_spin_moments_μB": {"Ti": {"from": 0.03, "to": 0.39}}, "net_spin_moment_μB_per_formula_unit": 0.84}, "list_of_orders": [{"order": "parallel spins", "energy_meV_per_magnetic_atom": 0}, {"order": "no moments", "energy_meV_per_magnetic_atom": 6.0}]}, "ground_state": {"method": "r²SCAN", "program": "dft", "energy_above_hull_meV_per_atom": 148}, "notes_on_the_results": {"notes": ["By their coarse meshes of k-points, the list's energies can be several meV off.", "Another structure of this formula, one from Alexandria in space group Cmmm, lies 73 meV per atom below the crystal.", "DFT often gives a metal weak moments that the real one lacks, so this one's may not be real.", "This is the lowest state found from nine collinear starts. The list's distances and energies, per magnetic atom, are from rougher runs with fewer k-points, on the structure relaxed from parallel spins. With the two compared states relaxed and with the full k-points, the best other state lies 4.5 meV per magnetic atom higher. The atoms that count as magnetic here are 2/5 of the Ti."]}}